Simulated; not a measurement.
{"property": "migration barrier of a dopant or an impurity", "host": "WSe2", "host_structure": "bulk 2H", "guest": "Ta", "defect": "interstitial Ta", "charge": 2, "unpaired_electrons": 3, "choice_of_charge": "A rough first look in r²SCAN tried the charges +4, +3, +2, +1 and 0. This one was taken as the lowest of those over part of the gap. It needn't be the stable one at a given Fermi level.", "definition": "The highest point of the lowest path that was found on which the guest can travel without end in at least one direction, counted from the defect's lowest form (a form is a relaxed local minimum), at a fixed charge and spin. As for diffusion in equilibrium, the path needn't pass through that form, though a guest that starts there has to get out of it first. The guest may take a host atom's site while that atom stays beside it (within 3.3 Å for the lowest form, unless the path has a lower one, and about 4.7 Å on the way, or 0.3 Å more in the larger cell). It leaves out the energy to form the defect, and any trapping at others.", "method": "Plane-wave PAW DFT in our DFT code, on the host's measured lattice (Schutte et al., 1987, doi:10.1016/0022-4596(87)90057-0), with the supercell fixed and all atoms free, but for one far atom in each layer, whose two coordinates along the layer were fixed to keep the layers in register. Forms were relaxed from many starts and joined by climbing-image elastic bands, in r²SCAN at 420 eV, in 72 sites with one mean-value k-point. The search then went on from its low forms and hops in 192 sites with one mean-value k-point. In all it took 270 relaxations and 160 bands in r²SCAN. r²SCAN's barrier is from single points on the deciding structures, at 520 eV with 2×2×2 k-points. HSE06's adds to each of those the change from r²SCAN to HSE06 in the 72-site cell, where both relaxed the forms and the bands. HSE06 had no search of its own. The number of unpaired electrons was held, and a path on which it changes could be lower. A charged cell has a uniform background, and no correction, which would nearly cancel in a barrier. There is no zero-point, thermal, spin–orbit or added dispersion term.", "known_errors": "Against measured barriers of interstitials, r²SCAN missed 13 in covalent semiconductors, mostly silicon, by 0.11 eV on average (at worst 0.75 too low); 5 of H, Li and He in TiO₂, SnO₂ and In₂O₃ by 0.42 eV on average (at worst 1.15 too low); and 10 loosely measured ones, most in nitrides, by 0.43 eV on average (at worst 1.15 too low). HSE06 did about as well. None was of a halogen or in HfO₂, ZrO₂ or Al₂O₃, and a measured barrier can include trapping or be along a harder direction. The search can miss a lower form or path. A second one, with other random starts and twice the effort, moved 3 of 97 barriers by over 0.1 eV. VASP, on the same structures, came within 0.02 eV of 18 r²SCAN barriers of closed-shell defects in hosts with a gap, on average, and 0.11 at worst.", "doubts": ["Some of these results are doubtful; see the notes after them."], "migration_barrier_eV": {"r2SCAN": null, "HSE06": null}, "why_null": {"r2SCAN": "An elastic band at the top of the path is highest at an end that lies above its own form, so that hop's saddle wasn't found.", "HSE06": "An elastic band at the top of the path is highest at an end that lies above its own form, so that hop's saddle wasn't found."}, "path": {"about": "Structures and energies here are r²SCAN's as relaxed, before the final single points, and energies count from form A. A letter stands for all of a form's copies by symmetry, and a hop may be taken either way. Up to five of the lowest forms are listed, with those on the path. Other atoms than those named may lie well off their sites. A hop's end can differ from its form's energy, since with few k-points the copies do, and since nearly alike structures count as one form.", "forms": {"A": {"r2SCAN_energy_eV": 0.0, "is": "Ta between the sites. Nearest to the guest are 6 Se at 2.57 to 2.58 Å."}, "B": {"r2SCAN_energy_eV": 0.83, "is": "Ta between the sites. Nearest to the guest are 2 Se at 2.38 Å and 4 Se at 2.79 to 2.81 Å."}, "C": {"r2SCAN_energy_eV": 0.89, "is": "Ta between the sites. Nearest to the guest are 3 Se at 2.39 to 2.41 Å and 3 Se at 2.78 to 2.81 Å."}, "D": {"r2SCAN_energy_eV": 2.03, "is": "Ta between the sites, with a displaced W atom 2.6 Å from it. Nearest to the guest are 6 Se at 2.49 to 2.78 Å and 3 W at 2.52 to 2.64 Å."}, "E": {"r2SCAN_energy_eV": 2.14, "is": "Ta between the sites, with a displaced Se atom 2.3 Å from it. Nearest to the guest are 1 Se at 2.29 Å, 2 Se at 2.54 Å and 2 W at 2.62 Å."}}, "hops": [{"hop": 1, "between": ["B", "A"], "largest_moves": "Ta by 1.6 Å", "r2SCAN_energies_along_it_eV": [1.16, 0.87, 0.89, 1.02, 0.88, 0.1, 0.0], "is_the_highest": true, "its_moments_or_occupations_change_on_the_way": true}], "a_sequence_of_hops_that_repeats": [1, 1], "at_the_highest_saddle": "Nearest to the guest are 2 Se at 2.30 to 2.38 Å and 2 Se at 2.79 Å."}, "other_spins_with_energies_over_this_lowest_form": [{"unpaired_electrons": 1, "lowest_form_eV": {"r2SCAN_in_the_smaller_cell": 0.36}, "top_of_its_path_eV": {"r2SCAN_in_the_smaller_cell": 1.1}}], "r2SCAN_as_relaxed_by_sites_in_the_supercell_eV": {"72": 1.16, "192": 1.16, "72, for the larger cell's form and saddle": 1.32}, "structures": {"about": "The cells are the host's measured ones. The atoms are those within 4.5 Å of the guest, in Å from it, as r²SCAN relaxed them. The saddle needn't lie beside the lowest form.", "space_group": "P6_3/mmc (194)", "conventional_cell_ang": [[3.282, 0.0, 0.0], [-1.641, 2.842, 0.0], [0.0, 0.0, 12.96]], "supercell_ang": [[13.128, 0.0, 0.0], [-6.564, 11.369, 0.0], [0.0, 0.0, 25.92]], "lowest_form": ["Ta 0.00 0.00 0.00", "Se 0.00 -1.90 -1.73", "Se 1.65 -0.95 1.73", "Se 0.00 1.90 1.73", "Se 1.65 0.95 -1.73", "Se -1.65 -0.95 1.73", "Se -1.65 0.95 -1.73", "W 1.67 -0.96 -3.38", "W 0.00 -1.93 3.38", "W 1.67 0.96 3.38", "W -1.67 0.96 3.38", "W -1.67 -0.96 -3.38", "W 0.00 1.93 -3.38", "Se 3.27 -1.89 -1.65", "Se 3.27 1.89 1.65", "Se -3.27 -1.89 -1.65", "Se 0.00 -3.78 1.65", "Se -3.27 1.89 1.65", "Se 0.00 3.78 -1.65"], "highest_saddle": ["Ta 0.00 0.00 0.00", "Se -1.07 0.61 -1.94", "Se 1.21 -0.70 1.93", "Se -0.62 2.25 1.53", "Se -2.26 -0.59 1.53", "Se 0.75 -2.33 -1.55", "Se 2.40 0.52 -1.55", "W -0.64 0.37 3.27", "W 0.78 -0.45 -3.29", "Se 0.80 3.33 -1.67", "Se -2.49 -2.35 -1.67", "Se 2.62 2.26 1.65", "Se -0.65 -3.40 1.65", "W -0.83 2.49 -3.44", "W -2.58 -0.53 -3.44", "W 2.72 0.44 3.43", "W 0.98 -2.58 3.43", "Se -2.46 3.34 -1.69", "Se -4.12 0.46 -1.69"]}, "notes_on_the_results": {"doubts": ["r²SCAN's barrier changed by -0.16 eV from the smaller supercell to the larger, so it may not be converged in the cell's size. The larger has twice as many layers but is only 15% wider, so the guest is hardly more dilute along them.", "The lowest form's or the saddle's largest moves, in the smaller cell and then in HSE06, add up to over 0.8 Å, so HSE06's value is less sure."]}, "warnings_in_any_run_including_those_set_aside": {"cutoff_below_recommended": "The cutoff of 420 eV is below the recommended 500 eV.", "lost_moment": "An atom or the cell lost its initial magnetic moment.", "changed_spin": "The magnetic moment of an atom or the cell changed by 0.1 Bohr magnetons between two SCF runs.", "changed_orbitals": "An atom's p, d or f electrons moved to other orbitals or atoms between two SCF runs.", "neb_electronic_states": "The barrier may be based on energies from two different electronic states.", "barrier_in_doubt": "The path is highest at an end point, so it has no barrier, to the accuracy of force_tolerance.", "neb_end_point": "The last end point has a residual force of 0.0628 eV/Å, so the barrier from this end point is underestimated.", "gap_may_close": "The band gap may be spurious or overestimated because this calculation uses exact exchange with too few k-points."}, "run_times": ["a first look at one charge, with several r²SCAN relaxations side by side, in our DFT code (73 atoms): 1,438 s on 16 vCPUs (AMD EPYC).", "a stretch of the search, which is many r²SCAN relaxations and elastic bands, in our DFT code, 15 runs (73 atoms): 4,012 to 8,229 s each on 16 vCPUs (AMD EPYC).", "r²SCAN single point, in our DFT code, 6 runs (73 atoms): 28 to 49 s each on 16 vCPUs (AMD EPYC).", "a stretch of the search, which is many r²SCAN relaxations and elastic bands, in our DFT code, 9 runs (193 atoms): 6,053 to 9,932 s each on 32 vCPUs (AMD EPYC, Intel Xeon).", "r²SCAN single point, at the higher cutoff and on the finer mesh, in our DFT code, 5 runs (193 atoms): 524 to 2,009 s each on 32 vCPUs (AMD EPYC, Intel Xeon).", "relaxations in r²SCAN and then in HSE06, in our DFT code, 3 runs (73 atoms): 380 to 1,613 s each on 16 vCPUs (AMD EPYC, Intel Xeon).", "elastic bands in r²SCAN and then in HSE06, with their ends' relaxations, in our DFT code, 2 runs (73 atoms): 2,557 to 7,260 s each on 16 vCPUs (AMD EPYC, Intel Xeon).", "HSE06 single point, in our DFT code, 2 runs (73 atoms): 207 to 538 s each on 16 vCPUs (AMD EPYC, Intel Xeon).", "elastic bands in r²SCAN and then in HSE06, with their ends' relaxations, in our DFT code, 2 runs (73 atoms): 2,518 to 7,651 s each on 32 vCPUs (Intel Xeon)."]}